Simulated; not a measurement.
{"formula": "Sc3Rh4In", "space_group": "R-3m", "property": "electron–phonon coupling and superconductivity", "method": {"name": "Harmonic phonons and their coupling to the electrons by linear response in r²SCAN, without spin–orbit coupling, and then the isotropic Eliashberg equations, with an assumed μ* of 0.13, the conventional value (arXiv:cond-mat/9604124), which we take at the phonons' root mean square energy", "program": "dft", "known_error": "In our tests on 39 superconductors it gave 0.3 to 5.5 times the measured transition temperature, and typically 1.3 times, on 20 its λ was typically 1.5 times the value inferred from experiment, and a few metals that hardly superconduct, or don't, got transitions of up to 12 K."}, "notes": ["The mesh of phonons stands for a supercell 13 Å wide. The electrons' smearing of 0.4 eV, with which the phonons were calculated, can hide a weak charge-density wave. For the sums over the Fermi surface, the phonons and their coupling were interpolated onto a much denser mesh.", "With an eighth of the points on the mesh for the Fermi surface, λ comes out within 1%. The full mesh's density of states is within 3% of the converged one. The phonons' own mesh wasn't refined. At q = (0, 0, 1.5) and q = (0.5, 0, 0.5) in the reciprocal axes of the cell that is given, where a distortion would double the primitive cell, the phonons are merely interpolated, so an instability there could be missed.", "A transition temperature of zero means that none was found down to 0.1 K."], "caution": "Some of these results are doubtful; see the notes after them.", "values": {"electron_phonon_coupling_lambda": 0.07, "lambda_by_the_element_that_moves": {"Sc": 0.03, "Rh": 0.03, "In": 0.01}, "three_lowest_branches_share_of_lambda_percent": 23, "most_strongly_coupled_share_of_the_zone_that_gives_half_of_lambda_percent": 31, "superconducting_temperature_K": 0.0, "superconducting_temperature_at_other_mu_star_K": {"0.10": 0, "0.16": 0}, "superconducting_temperature_anisotropic_K": 0.0, "sommerfeld_coefficient_with_phonon_enhancement_mJ_per_K2_per_mol_of_formula_units": 3.6, "states_of_both_spins_at_fermi_level_per_eV_per_atom": 0.18, "plasma_energy_eV": 2.1, "root_mean_square_fermi_speed_1e6_m_per_s": 0.39, "coupling_weighted_logarithmic_mean_phonon_energy_meV": 17, "coupling_weighted_root_mean_square_phonon_energy_meV": 21, "lambda_times_mean_square_phonon_energy_meV2": 32, "phonon_energy_below_which_half_of_lambda_lies_meV": 19, "highest_phonon_energy_meV": 38}, "structure": {"cell": {"a": 4.531, "c": 22.16}, "sites": [["Sc", "3a", 0, 0, 0], ["Sc", "6c", 0, 0, 0.2473], ["Rh", "6c", 0, 0, 0.1225], ["Rh", "6c", 0, 0, 0.3735], ["In", "3b", 0, 0, 0.5]], "relaxed_in": "r²SCAN", "starting_structure": "a calculated one from the Alexandria database"}, "ground_state": {"method": "r²SCAN", "program": "dft", "energy_above_hull_meV_per_atom": 12, "magnetic_order": "none"}, "notes_on_the_results": {"notes": ["The density of states is averaged over much less than 0.1 eV, and a mean over that range differs from it.", "The remaining notes are on the crystal's structure and ground state.", "The crystal lies 12 meV per atom above another structure of this formula, one from our own calculations in space group Im-3m."]}, "run_times": {"this_property": ["r²SCAN single point, 2 runs (8 atoms): 6 s (64 k-points) and 19 s (864 k-points) on 4 vCPUs (Intel Xeon).", "r²SCAN relaxation (8 atoms, 256 k-points, 3 steps): 13 s on 4 vCPUs (Intel Xeon).", "r²SCAN DFPT electron–phonon coupling with its ground state, Boltzmann resistivity and Eliashberg equations (8 atoms, 432 k-points, 16-point q-mesh, 8,192-point fine k- and q-mesh): 17 min on 60 vCPUs (Intel Xeon).", "Together these used 17 vCPU-hours."]}}